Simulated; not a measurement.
{"formula": "ZnIn2S4", "space_group": "P-3m1", "property": "surface energy and band edges", "of": {"face": "(0 0 0 1)", "termination": "S, with In at 1.13 Å beneath it as cut"}, "method": {"name": "r²SCAN+rVV10 on a slab, with HSE06 for the band edges that are marked so", "program": "dft", "known_error": "In our tests on ten faces, ionisation energies were on average 0.4 eV off in HSE06 and 0.8 in r²SCAN, and up to 1.1 and 1.7 too low (MgO), and seven faces' affinities 0.3 and 0.4 eV off on average, and up to 0.9 and 1.2; the surface energy is untested."}, "notes": ["Layers, chains or molecules can stay where the learned potential left them, with forces under the limit, so the outer atoms' moves are unsure.", "The cut breaks no bond between nearest neighbours.", "The slab is bare and stoichiometric. A learned potential (PET-OMat) chose its cut and starting positions, from which r²SCAN+rVV10 relaxed it, with its middle held. A reconstruction may have been missed."], "caution": "The crystal's structure or ground state is in some doubt; see the notes after the results.", "values": {"surface_energy_J_per_m2": 0.13, "cleavage_energy_meV_per_A2": 16.6, "ionisation_energy_eV": 4.94, "electron_affinity_eV": 4.42, "ionisation_energy_hse06_eV": 5.23, "electron_affinity_hse06_eV": 4.22, "gap_at_face_eV": 0.52, "tensile_surface_stress_averaged_over_directions_N_per_m": 0.2, "outer_atoms_move_out_from_slab_middle_A": {"S": 0.01}}, "structure": {"cell": {"a": 3.883, "c": 24.776}, "sites": [["Zn", "2d", "1/3", "2/3", 0.0421], ["In", "2c", 0, 0, 0.2316], ["In", "2d", "1/3", "2/3", 0.6068], ["S", "2d", "1/3", "2/3", 0.1835], ["S", "2d", "1/3", "2/3", 0.4388], ["S", "2d", "1/3", "2/3", 0.703], ["S", "2d", "1/3", "2/3", 0.9384]], "relaxed_in": "r²SCAN+rVV10", "starting_structure": "a calculated one from the Materials Project", "slab": {"atoms": 28, "thickness_A": 49.6, "surface_cell": {"a": 3.88, "b": 3.88, "gamma": 120.0}}}, "ground_state": {"method": "r²SCAN+rVV10", "program": "dft", "energy_above_hull_meV_per_atom": 83, "magnetic_order": "none"}, "notes_on_the_results": {"notes": ["The remaining notes are on the crystal's structure and ground state.", "The crystal's relaxation moved far from the starting structure.", "The crystal lies 83 meV per atom above another structure of this formula, one from the Materials Project in space group Fd-3m.", "At its size, the gap in r²SCAN+rVV10 is typically 20 to 40% too narrow, by our tests, and can be under half the real one."]}, "run_times": {"this_property": ["The learned potential PET-OMat, first guess at the structure, which DFT may not use (14 atoms): 9 s on 4 vCPUs (AMD EPYC).", "The learned potential PET-OMat, screening and relaxations of candidate slabs (at most 128 atoms, 15 faces): 11 min on 16 vCPUs (AMD EPYC).", "r²SCAN+rVV10 relaxation in a fixed cell, 2 runs (36 k-points, cell with vacuum): 8 s (14 atoms, 5 steps) and 10 s (28 atoms, 2 steps) on 16 vCPUs (AMD EPYC).", "r²SCAN+rVV10 single point, 3 runs (14 atoms): from 7 s (25 k-points, cell with vacuum) to 11 s (128 k-points) on 4 vCPUs (AMD EPYC), summing to 29 s.", "r²SCAN+rVV10 single point (28 atoms, 64 k-points, cell with vacuum): 9 s on 16 vCPUs (AMD EPYC).", "r²SCAN+rVV10 single point with band energies (28 atoms, 64 k-points, bands at 16 k-points, cell with vacuum): 14 s on 16 vCPUs (AMD EPYC).", "r²SCAN+rVV10 single point with band energies, 2 runs (14 atoms, bands at 1 k-point): 10 s (98 k-points) and 12 s (144 k-points) on 4 vCPUs (AMD EPYC).", "HSE06 single point with band energies (14 atoms, 98 k-points, bands at 1 k-point): 50 s on 16 vCPUs (AMD EPYC).", "HSE06 single point (14 atoms, 25 k-points, cell with vacuum): 15 s on 16 vCPUs (AMD EPYC).", "Together these used 3.4 vCPU-hours."]}}